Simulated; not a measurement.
{"formula": "Sr3Ru2O7", "space_group": "I4/mmm", "property": "magnetic ordering temperature, exchange couplings and magnons", "method": {"name": "r²SCAN linear response, with a classical Monte Carlo", "program": "The DFT code and UppASD 6.0.2"}, "notes": ["These values belong to the calculated collinear order, which may well not be the real one, and another order would have others.", "The spins are turned slightly, with all the electrons free to relax, and the energy is mapped on E = −Σ J e·e over pairs of unit vectors, so a positive J favours parallel spins.", "The Curie–Weiss temperature is much rougher than an ordering temperature, and can have the wrong sign where couplings compete.", "A coupling's neighbours are the number of such pairs that an atom of its first site has, on average.", "An element's sites are numbered as they come in the structure.", "The remaining notes are on the crystal's structure and ground state.", "A real form can lie above another if it is made at high pressure or temperature. DFT can also misrank two forms, as r²SCAN puts rutile above anatase, and hcp Co above bcc.", "Without a U, r²SCAN can turn an insulating oxide or halide with moments into a metal.", "r²SCAN can give a metal moments that are too large, or that the real one lacks, and can choose the wrong order."], "caution": "Some of these results are doubtful; see the notes after them.", "structure": {"cell": {"a": 3.942, "c": 20.277}, "sites": [["Sr", "2a", 0, 0, 0], ["Sr", "4e", 0, 0, 0.1837], ["Ru", "4e", 0, 0, 0.4024], ["O", "2b", 0, 0, 0.5], ["O", "4e", 0, 0, 0.3043], ["O", "8g", 0, 0.5, 0.0964]], "relaxed_in": "r²SCAN", "starting_structure": "a calculated one from the Materials Project"}, "values": {"curie_temperature_K": 328, "mean_field_temperature_K": 745, "curie_weiss_temperature_K": 745, "model_keeps_the_order": true, "magnon_bandwidth_meV": 456, "spin_wave_stiffness_meV_Å2": 154, "exchange_stiffness_pJ_per_m": 1.6, "mean_spins_with_what_they_induce_μB": {"Ru": 2.05}, "chief_couplings": [{"pair": "Ru–Ru", "distance_Å": 3.94, "neighbours": 4, "J_meV": 35.7}, {"pair": "Ru–Ru", "distance_Å": 3.96, "neighbours": 1, "J_meV": 89.5}, {"pair": "Ru–Ru", "distance_Å": 5.58, "neighbours": 4, "J_meV": -7.8}, {"pair": "Ru–Ru", "distance_Å": 5.58, "neighbours": 4, "J_meV": -3.5}, {"pair": "Ru–Ru", "distance_Å": 6.78, "neighbours": 4, "J_meV": 0.24}]}, "ground_state": {"method": "r²SCAN", "program": "dft", "energy_above_hull_meV_per_atom": 6, "magnetic_order": "ferromagnetic", "kind_of_order_is_decided_in_this_method": false}, "notes_on_the_results": {"notes": ["An oxide or a halide without a gap is often a false metal, whose couplings can be far from the real crystal's.", "In this calculation it is a metal. The moments on O1 (0.26 μB) and O3 (0.18 μB) count as induced, and not as spins. Induced moments are by Hirshfeld's partitioning.", "All of one atom's couplings add up to: Ru +193 meV. The model fades them out between 12 and 24 Å, and each sum is of the faded ones, though the chief couplings are given whole.", "In the model this order is stable against every small turn, so no spiral, canting or other order lies lower.", "The magnons are from linear spin-wave theory without anisotropy. Their stiffness is the geometric mean of three principal values that run from 32 to 340 meV Å². The higher magnons would be broadened by the electrons' spin flips.", "The response is on a k-mesh of 675 points, with a smearing of 0.1 eV.", "A metal's distant couplings converge slowly. In our test on 142 metals of up to 16 atoms, by the force theorem, a k-mesh 1.5 times as fine, with the couplings faded out by 36 Å, changed the mean-field temperature by a median 1%. It changed those stiffnesses and magnon speeds that we would give as values by a median 3%, and one in ten by over 14%, and it reversed the order's stability against small turns in 9 of the metals.", "The remaining notes are on the crystal's structure and ground state.", "The crystal lies 6 meV per atom above another structure of this formula, one from the Materials Project in space group Ccce.", "The magnetic order is undecided, since the lowest states are too close to rank with confidence.", "The ground state leaves out spin–orbit coupling, which is strong on Ru, and can change or remove the moments, and with them the order and any gap."]}, "run_times": {"this_property": ["r²SCAN single point (12 atoms, 100 k-points, spin-polarised, light settings): 15 s on 4 vCPUs (AMD EPYC).", "r²SCAN single point with exchange couplings (12 atoms, 675 k-points, spin-polarised): 2.8 min on 8 vCPUs (Intel Xeon).", "UppASD, classical Heisenberg Monte Carlo temperature scan with the model's ground state and spin waves (2 spins and 732 couplings per cell, supercells of some thousands of spins): 6.0 min on 2 vCPUs (AMD EPYC).", "Together these used 35 vCPU-minutes."]}}